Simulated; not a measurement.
{"series": "on hydroxylated bixbyite In₂O₃(111), with 3.4 bridging OH per nm²: HfL₄ binds at O–H and loses L as HL", "what_changes": "the ligand L", "about": "These values are gathered from the members' own records, and the series may have further members that aren't given here. A pair of members is compared in the methods that have both. The methods disagree on it if two put it in opposite orders, each by more than any stated margin, and it's otherwise too close to tell if one is within that margin. Signs are counted likewise. A percentage is null where the mean size is within the margin. Agreement between methods doesn't show that they're right.", "quantities": [{"quantity": "the barrier from the lowest earlier minimum on the surface to the saddle, in eV", "methods_and_checks": ["Plane-wave PAW DFT on slabs in the DFT code, with no zero-point terms. A learned potential proposed the structures, r²SCAN+rVV10 converged them, and any other method is a single point on those. This sort of step missed our check against measurements. Against 4 measured apparent activation energies, of silanes with silica's OH and of water with Al–CH₃, with zero-point terms added, r²SCAN+rVV10 was off by 0.27 eV on average (31% of their mean size), and too low in 2. On the same structures the error was 0.26 eV (30%) in HSE06-D3(BJ), 0.28 eV (33%) in rev-vdW-DF2, 0.48 eV (56%) in RPBE. Of 5 differences over 0.3 eV between those cases, r²SCAN+rVV10 had the right sign in 3, and was off by 0.45 eV (55%) on average. One reference was measured in supercritical CO₂, and one is our slope through two measured rates. No barrier of a metal precursor, or on a nitride, was checked. As a rough test of energies, one molecule's ligand exchanges in r²SCAN+rVV10 released this share of a whole cycle's measured heat, which includes the film's condensation: 72% for Al₂O₃. RPBE has no dispersion term, so can put a state that dispersion binds, as it does a large adsorbed molecule, far too high. The methods' agreement is therefore also counted without it."], "members": [{"member": "Cl", "note": "Its own record lists a doubt. Its saddle is very loose, or another motion's.", "r²SCAN+rVV10": 1.78, "HSE06-D3(BJ)": 1.83, "rev-vdW-DF2": 1.55, "RPBE": 1.35, "ωB97M-V": 1.87}, {"member": "NEtMe", "note": "Its own record lists a doubt. Its largest rise ends at a product far above its lowest.", "r²SCAN+rVV10": 0.11, "HSE06-D3(BJ)": 0.16, "rev-vdW-DF2": 0.07, "RPBE": 0.1}, {"member": "NMe₂", "note": "Its own record lists a doubt. DFT also found a path with no barrier, whose end or products lie higher.", "r²SCAN+rVV10": 0.29, "HSE06-D3(BJ)": 0.23, "rev-vdW-DF2": 0.16, "RPBE": 0.28}], "agreement": {"margin": 0.03, "all methods but RPBE": {"on_each_member's_sign": {"agree": 3, "disagree": 0}, "on_each_pair's_order": {"agree": 3, "disagree": 0}}, "all methods": {"on_each_member's_sign": {"agree": 3, "disagree": 0}, "on_each_pair's_order": {"agree": 3, "disagree": 0}}, "HSE06-D3(BJ) against r²SCAN+rVV10": {"on_each_member's_sign": {"agree": 3, "disagree": 0}, "on_each_pair's_order": {"agree": 3, "disagree": 0}, "mean_difference": 0.0133, "mean_absolute_difference_as_percent_of_the_mean_size": 7.3, "mean_absolute_difference_in_changes_between_members_as_percent_of_their_mean_size": 6.6}, "rev-vdW-DF2 against r²SCAN+rVV10": {"on_each_member's_sign": {"agree": 3, "disagree": 0}, "on_each_pair's_order": {"agree": 3, "disagree": 0}, "mean_difference": -0.133, "mean_absolute_difference_as_percent_of_the_mean_size": 18.3, "mean_absolute_difference_in_changes_between_members_as_percent_of_their_mean_size": 11.4}, "RPBE against r²SCAN+rVV10": {"on_each_member's_sign": {"agree": 3, "disagree": 0}, "on_each_pair's_order": {"agree": 3, "disagree": 0}, "mean_difference": -0.15, "mean_absolute_difference_as_percent_of_the_mean_size": 20.6, "mean_absolute_difference_in_changes_between_members_as_percent_of_their_mean_size": 25.1}}}, {"quantity": "the largest rise on the whole way from the reactants to the products, any desorption included, in eV", "methods_and_checks": ["Plane-wave PAW DFT on slabs in the DFT code, with no zero-point terms. A learned potential proposed the structures, r²SCAN+rVV10 converged them, and any other method is a single point on those. This sort of step missed our check against measurements. Against 4 measured apparent activation energies, of silanes with silica's OH and of water with Al–CH₃, with zero-point terms added, r²SCAN+rVV10 was off by 0.27 eV on average (31% of their mean size), and too low in 2. On the same structures the error was 0.26 eV (30%) in HSE06-D3(BJ), 0.28 eV (33%) in rev-vdW-DF2, 0.48 eV (56%) in RPBE. Of 5 differences over 0.3 eV between those cases, r²SCAN+rVV10 had the right sign in 3, and was off by 0.45 eV (55%) on average. One reference was measured in supercritical CO₂, and one is our slope through two measured rates. No barrier of a metal precursor, or on a nitride, was checked. As a rough test of energies, one molecule's ligand exchanges in r²SCAN+rVV10 released this share of a whole cycle's measured heat, which includes the film's condensation: 72% for Al₂O₃. RPBE has no dispersion term, so can put a state that dispersion binds, as it does a large adsorbed molecule, far too high. The methods' agreement is therefore also counted without it."], "members": [{"member": "Cl", "note": "Other bonds changed too, so its value isn't this step's."}, {"member": "NEtMe", "note": "Its own record lists a doubt. Its largest rise ends at a product far above its lowest.", "r²SCAN+rVV10": 1.17, "HSE06-D3(BJ)": 1.15, "rev-vdW-DF2": 1.03, "RPBE": 1.15}, {"member": "NMe₂", "note": "Its own record lists a doubt. DFT also found a path with no barrier, whose end or products lie higher.", "r²SCAN+rVV10": 0.47, "HSE06-D3(BJ)": 0.36, "rev-vdW-DF2": 0.33, "RPBE": 1.46}], "agreement": {"margin": 0.03, "all methods but RPBE": {"on_each_member's_sign": {"agree": 2, "disagree": 0}, "on_each_pair's_order": {"agree": 1, "disagree": 0}}, "all methods": {"on_each_member's_sign": {"agree": 2, "disagree": 0}, "on_each_pair's_order": {"agree": 0, "disagree": 1}}, "HSE06-D3(BJ) against r²SCAN+rVV10": {"on_each_member's_sign": {"agree": 2, "disagree": 0}, "on_each_pair's_order": {"agree": 1, "disagree": 0}, "mean_difference": -0.065, "mean_absolute_difference_as_percent_of_the_mean_size": 7.9, "mean_absolute_difference_in_changes_between_members_as_percent_of_their_mean_size": 12.9}, "rev-vdW-DF2 against r²SCAN+rVV10": {"on_each_member's_sign": {"agree": 2, "disagree": 0}, "on_each_pair's_order": {"agree": 1, "disagree": 0}, "mean_difference": -0.14, "mean_absolute_difference_as_percent_of_the_mean_size": 17.1, "mean_absolute_difference_in_changes_between_members_as_percent_of_their_mean_size": 0.0}, "RPBE against r²SCAN+rVV10": {"on_each_member's_sign": {"agree": 2, "disagree": 0}, "on_each_pair's_order": {"agree": 0, "disagree": 1}, "mean_difference": 0.485, "mean_absolute_difference_as_percent_of_the_mean_size": 61.6, "mean_absolute_difference_in_changes_between_members_as_percent_of_their_mean_size": 144.3}}}, {"quantity": "the saddle's energy from the gas, in eV", "methods_and_checks": ["Plane-wave PAW DFT on slabs in the DFT code, with no zero-point terms. A learned potential proposed the structures, r²SCAN+rVV10 converged them, and any other method is a single point on those. This sort of step missed our check against measurements. Against 4 measured apparent activation energies, of silanes with silica's OH and of water with Al–CH₃, with zero-point terms added, r²SCAN+rVV10 was off by 0.27 eV on average (31% of their mean size), and too low in 2. On the same structures the error was 0.26 eV (30%) in HSE06-D3(BJ), 0.28 eV (33%) in rev-vdW-DF2, 0.48 eV (56%) in RPBE. Of 5 differences over 0.3 eV between those cases, r²SCAN+rVV10 had the right sign in 3, and was off by 0.45 eV (55%) on average. One reference was measured in supercritical CO₂, and one is our slope through two measured rates. No barrier of a metal precursor, or on a nitride, was checked. As a rough test of energies, one molecule's ligand exchanges in r²SCAN+rVV10 released this share of a whole cycle's measured heat, which includes the film's condensation: 72% for Al₂O₃. RPBE has no dispersion term, so can put a state that dispersion binds, as it does a large adsorbed molecule, far too high. The methods' agreement is therefore also counted without it."], "members": [{"member": "Cl", "note": "Its own record lists a doubt. Its saddle is very loose, or another motion's.", "r²SCAN+rVV10": -1.31, "HSE06-D3(BJ)": -1.48, "rev-vdW-DF2": -0.86, "RPBE": 0.6, "ωB97M-V": -1.42}, {"member": "NEtMe", "note": "Its own record lists a doubt. Its largest rise ends at a product far above its lowest.", "r²SCAN+rVV10": -1.9, "HSE06-D3(BJ)": -1.97, "rev-vdW-DF2": -1.46, "RPBE": 1.15}, {"member": "NMe₂", "note": "Its own record lists a doubt. DFT also found a path with no barrier, whose end or products lie higher.", "r²SCAN+rVV10": -2.07, "HSE06-D3(BJ)": -2.08, "rev-vdW-DF2": -1.58, "RPBE": 0.74}], "agreement": {"margin": 0.03, "all methods but RPBE": {"on_each_member's_sign": {"agree": 3, "disagree": 0}, "on_each_pair's_order": {"agree": 3, "disagree": 0}}, "all methods": {"on_each_member's_sign": {"agree": 0, "disagree": 3}, "on_each_pair's_order": {"agree": 1, "disagree": 2}}, "HSE06-D3(BJ) against r²SCAN+rVV10": {"on_each_member's_sign": {"agree": 3, "disagree": 0}, "on_each_pair's_order": {"agree": 3, "disagree": 0}, "mean_difference": -0.0833, "mean_absolute_difference_as_percent_of_the_mean_size": 4.7, "mean_absolute_difference_in_changes_between_members_as_percent_of_their_mean_size": 21.1}, "rev-vdW-DF2 against r²SCAN+rVV10": {"on_each_member's_sign": {"agree": 3, "disagree": 0}, "on_each_pair's_order": {"agree": 3, "disagree": 0}, "mean_difference": 0.46, "mean_absolute_difference_as_percent_of_the_mean_size": 26.1, "mean_absolute_difference_in_changes_between_members_as_percent_of_their_mean_size": 6.6}, "RPBE against r²SCAN+rVV10": {"on_each_member's_sign": {"agree": 0, "disagree": 3}, "on_each_pair's_order": {"agree": 1, "disagree": 2}, "mean_difference": 2.59, "mean_absolute_difference_as_percent_of_the_mean_size": 147.2, "mean_absolute_difference_in_changes_between_members_as_percent_of_their_mean_size": 150.0}}}, {"quantity": "the adsorption energy, in eV", "methods_and_checks": ["Plane-wave PAW DFT on slabs in the DFT code, with no zero-point terms. A learned potential proposed the structures, r²SCAN+rVV10 converged them, and any other method is a single point on those. This sort of step missed our check against measurements. Against 4 measured apparent activation energies, of silanes with silica's OH and of water with Al–CH₃, with zero-point terms added, r²SCAN+rVV10 was off by 0.27 eV on average (31% of their mean size), and too low in 2. On the same structures the error was 0.26 eV (30%) in HSE06-D3(BJ), 0.28 eV (33%) in rev-vdW-DF2, 0.48 eV (56%) in RPBE. Of 5 differences over 0.3 eV between those cases, r²SCAN+rVV10 had the right sign in 3, and was off by 0.45 eV (55%) on average. One reference was measured in supercritical CO₂, and one is our slope through two measured rates. No barrier of a metal precursor, or on a nitride, was checked. As a rough test of energies, one molecule's ligand exchanges in r²SCAN+rVV10 released this share of a whole cycle's measured heat, which includes the film's condensation: 72% for Al₂O₃. RPBE has no dispersion term, so can put a state that dispersion binds, as it does a large adsorbed molecule, far too high. The methods' agreement is therefore also counted without it."], "members": [{"member": "Cl", "note": "Its own record lists a doubt. In its adsorbed state a bond of the surface's own has already changed.", "r²SCAN+rVV10": -3.09, "HSE06-D3(BJ)": -3.31, "rev-vdW-DF2": -2.41, "RPBE": -0.75, "ωB97M-V": -3.3}, {"member": "NEtMe", "note": "Its own record lists a doubt. In its adsorbed state a bond of the surface's own has already changed. Its largest rise ends at a product far above its lowest.", "r²SCAN+rVV10": -2.02, "HSE06-D3(BJ)": -2.13, "rev-vdW-DF2": -1.52, "RPBE": 1.05}, {"member": "NMe₂", "note": "Its own record lists a doubt. In its adsorbed state a bond of the surface's own has already changed.", "r²SCAN+rVV10": -2.36, "HSE06-D3(BJ)": -2.31, "rev-vdW-DF2": -1.61, "RPBE": 1.46}], "agreement": {"margin": 0.03, "all methods but RPBE": {"on_each_member's_sign": {"agree": 3, "disagree": 0}, "on_each_pair's_order": {"agree": 3, "disagree": 0}}, "all methods": {"on_each_member's_sign": {"agree": 1, "disagree": 2}, "on_each_pair's_order": {"agree": 2, "disagree": 1}}, "HSE06-D3(BJ) against r²SCAN+rVV10": {"on_each_member's_sign": {"agree": 3, "disagree": 0}, "on_each_pair's_order": {"agree": 3, "disagree": 0}, "mean_difference": -0.0933, "mean_absolute_difference_as_percent_of_the_mean_size": 5.1, "mean_absolute_difference_in_changes_between_members_as_percent_of_their_mean_size": 25.2}, "rev-vdW-DF2 against r²SCAN+rVV10": {"on_each_member's_sign": {"agree": 3, "disagree": 0}, "on_each_pair's_order": {"agree": 3, "disagree": 0}, "mean_difference": 0.643, "mean_absolute_difference_as_percent_of_the_mean_size": 25.8, "mean_absolute_difference_in_changes_between_members_as_percent_of_their_mean_size": 23.4}, "RPBE against r²SCAN+rVV10": {"on_each_member's_sign": {"agree": 1, "disagree": 2}, "on_each_pair's_order": {"agree": 2, "disagree": 1}, "mean_difference": 3.08, "mean_absolute_difference_as_percent_of_the_mean_size": 123.6, "mean_absolute_difference_in_changes_between_members_as_percent_of_their_mean_size": 138.3}}}, {"quantity": "the reaction energy, in eV", "methods_and_checks": ["Plane-wave PAW DFT on slabs in the DFT code, with no zero-point terms. A learned potential proposed the structures, r²SCAN+rVV10 converged them, and any other method is a single point on those. This sort of step missed our check against measurements. Against 4 measured apparent activation energies, of silanes with silica's OH and of water with Al–CH₃, with zero-point terms added, r²SCAN+rVV10 was off by 0.27 eV on average (31% of their mean size), and too low in 2. On the same structures the error was 0.26 eV (30%) in HSE06-D3(BJ), 0.28 eV (33%) in rev-vdW-DF2, 0.48 eV (56%) in RPBE. Of 5 differences over 0.3 eV between those cases, r²SCAN+rVV10 had the right sign in 3, and was off by 0.45 eV (55%) on average. One reference was measured in supercritical CO₂, and one is our slope through two measured rates. No barrier of a metal precursor, or on a nitride, was checked. As a rough test of energies, one molecule's ligand exchanges in r²SCAN+rVV10 released this share of a whole cycle's measured heat, which includes the film's condensation: 72% for Al₂O₃. RPBE has no dispersion term, so can put a state that dispersion binds, as it does a large adsorbed molecule, far too high. The methods' agreement is therefore also counted without it."], "members": [{"member": "Cl", "note": "Its own record lists a doubt.", "r²SCAN+rVV10": -1.21, "HSE06-D3(BJ)": -1.5, "rev-vdW-DF2": -0.98, "RPBE": -0.22, "ωB97M-V": -1.32}, {"member": "NEtMe", "note": "Its own record lists a doubt. Its largest rise ends at a product far above its lowest.", "r²SCAN+rVV10": -2.37, "HSE06-D3(BJ)": -2.54, "rev-vdW-DF2": -1.93, "RPBE": -0.32}, {"member": "NMe₂", "note": "Its own record lists a doubt.", "r²SCAN+rVV10": -2.0, "HSE06-D3(BJ)": -2.16, "rev-vdW-DF2": -1.71, "RPBE": -0.43}], "agreement": {"margin": 0.03, "all methods but RPBE": {"on_each_member's_sign": {"agree": 3, "disagree": 0}, "on_each_pair's_order": {"agree": 3, "disagree": 0}}, "all methods": {"on_each_member's_sign": {"agree": 3, "disagree": 0}, "on_each_pair's_order": {"agree": 2, "disagree": 1}}, "HSE06-D3(BJ) against r²SCAN+rVV10": {"on_each_member's_sign": {"agree": 3, "disagree": 0}, "on_each_pair's_order": {"agree": 3, "disagree": 0}, "mean_difference": -0.207, "mean_absolute_difference_as_percent_of_the_mean_size": 11.1, "mean_absolute_difference_in_changes_between_members_as_percent_of_their_mean_size": 11.2}, "rev-vdW-DF2 against r²SCAN+rVV10": {"on_each_member's_sign": {"agree": 3, "disagree": 0}, "on_each_pair's_order": {"agree": 3, "disagree": 0}, "mean_difference": 0.32, "mean_absolute_difference_as_percent_of_the_mean_size": 17.2, "mean_absolute_difference_in_changes_between_members_as_percent_of_their_mean_size": 18.1}, "RPBE against r²SCAN+rVV10": {"on_each_member's_sign": {"agree": 3, "disagree": 0}, "on_each_pair's_order": {"agree": 2, "disagree": 1}, "mean_difference": 1.54, "mean_absolute_difference_as_percent_of_the_mean_size": 82.6, "mean_absolute_difference_in_changes_between_members_as_percent_of_their_mean_size": 91.4}}}]}